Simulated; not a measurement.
{"formula": "Sr3In2Si2", "space_group": "Immm", "property": "plasma frequency and Fermi velocity", "method": {"name": "r²SCAN", "program": "The DFT code and BoltzTraP2 26.3.1", "known_error": "In our tests on 28 metals, its plasma frequencies missed the measured ones by 13% in the median and were mostly too high, most of all in the magnets Fe and FeSn, at 1.7 and 2.6 times the measured."}, "notes": ["BoltzTraP2 interpolated the bands from 484 irreducible k-points. The sums over the Fermi surface are at 300 K, without spin–orbit coupling. The plasma frequency is Drude's, unscreened. All electrons are taken to have one mean free path λ, which isn't calculated. Correlations that make electrons heavier are left out."], "structure": {"cell": {"a": 4.343, "b": 4.875, "c": 19.949}, "sites": [["Sr", "2a", 0, 0, 0], ["Sr", "4j", 0.5, 0, 0.1869], ["In", "4i", 0, 0, 0.4301], ["Si", "4j", 0.5, 0, 0.3535]], "relaxed_in": "r²SCAN", "starting_structure": "a calculated one from the Alexandria database"}, "values": {"plasma_frequency_eV": 2.41, "rms_fermi_velocity_1e5_m_per_s": 5.11, "resistivity_times_mean_free_path_1e-16_ohm_m2": 44.2, "lowest_plasma_frequency_eV": 0.9, "highest_plasma_frequency_eV": 3.04, "resistivity_times_mean_free_path_along_best_axis_1e-16_ohm_m2": 25.1, "resistivity_times_mean_free_path_along_worst_axis_1e-16_ohm_m2": 352}, "ground_state": {"method": "r²SCAN", "program": "dft", "energy_above_hull_meV_per_atom": 67, "magnetic_order": "none"}, "notes_on_the_results": {"notes": ["The plasma frequency is 3.04 eV along a, 2.71 along b and 0.90 along c, with a root mean square of 2.41. On their own k-mesh, these sums have 0.26 states per eV and atom at the Fermi level.", "The resistivity times λ is 25.1 × 10⁻¹⁶ Ω m² along a, 39.5 along b and 352 along c, with a harmonic mean of 44.2."]}, "run_times": {"this_property": ["r²SCAN single point with band energies (7 atoms, 200 k-points, bands at 73 k-points): 25 s on 4 vCPUs (Intel Xeon).", "r²SCAN single point with band energies, 4 runs (7 atoms, 200 k-points): from 7 s (bands at 192 k-points) to 13 s (bands at 484 k-points) on 16 vCPUs (AMD EPYC), summing to 39 s.", "BoltzTraP2, band interpolation and Boltzmann transport, 3 runs (7 atoms, 3 bands): from 3 s (73 irreducible k-points) to 3 s (484 irreducible k-points) on 4 vCPUs (AMD EPYC), summing to 9 s.", "Together these used 13 vCPU-minutes."]}}